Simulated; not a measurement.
{"formula": "AgBr", "space_group": "Fm-3m", "property": "the optical frequencies, with the atoms that move in each", "method": {"name": "lattice dynamics at Γ, starting from the crystal as relaxed in r²SCAN0", "program": "our DFT code", "run_in": "r²SCAN0", "as_run": ["Our DFT code calculated the vibrations at Γ by perturbation theory in r²SCAN0, for the relaxed crystal."], "in_general": "The harmonic frequencies at the zone centre of the primitive cell are calculated in the ground state's own method and magnetic order, for a metal or an insulator. They leave out the longitudinal shift, anharmonicity and the rest of the zone, so they can't show that a crystal is stable. Against 15 or more crystals' measurements, r²SCAN's and HSE06's highest frequency was typically 2 or 3% off, more if soft. Our DFT code gives the force constants, or VASP the forces on displaced atoms, from which our own scripts take them. The scripts impose the crystal's symmetry and the acoustic sum rule, and find the modes."}, "notes": ["Our DFT code calculated the vibrations at Γ by perturbation theory in r²SCAN0, for the relaxed crystal."], "structure": {"cell": {"a": 5.799}, "sites": [["Ag", "4a", 0, 0, 0], ["Br", "4b", 0.5, 0.5, 0.5]], "relaxed_in": "r²SCAN0", "starting_structure": "a measured one from the Crystallography Open Database"}, "values": {"lowest_optical_vibration_at_Γ_in_cm⁻¹": 79, "highest_vibration_at_Γ_without_the_longitudinal_shift_in_cm⁻¹": 79}, "notes_on_the_results": {"notes": ["Optical vibrations at Γ in cm⁻¹: 79 (×3). Its kinetic energy is 57% Br and 43% Ag. In a polar crystal these are the transverse frequencies.", "Each element's frequency in cm⁻¹, if one of its atoms moved in every primitive cell, all in step, with the other atoms held, as a root mean square over sites and directions: Ag 52 and Br 60. The root mean square of all the frequencies at Γ, with the three acoustic ones as zero, is 56 cm⁻¹."]}, "run_times": {"this_calculation": ["Our DFT code, r²SCAN0 DFPT Γ-point phonons with their ground state (2 atoms, 6×6×6 k-mesh): 19 s on 16 vCPUs (Intel Xeon)."]}}